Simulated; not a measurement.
{"formula": "BaPd2Si", "space_group": "Pnma", "property": "optical response and colour of a metal", "method": {"name": "r²SCAN", "program": "dft", "known_error": "In our tests on 21 metals, its reflectance near 633 nm missed the measured one by 4 percentage points in the median, but by 19 to 28 in copper, TiN and AuAl₂, and in an earlier test by 38 in VN."}, "notes": ["The spectrum is that of independent particles, without local fields or spin–orbit coupling. The free electrons' damping isn't calculated, but taken as 0.1 eV. The transitions between bands are smeared by 0.1 eV, and their lifetimes, which would smooth peaks and dips, are left out.", "A reflectance is a flat surface's at normal incidence, and the colour is that of its mirror reflection in daylight. They and ε are means over polarisations. The film is free-standing and has that mean ε, and the sunlight is AM1.5G. The sphere is far smaller than the wavelength, and a value for a range is a mean over photon energy. The dip is the lowest clear local minimum from 390 to 750 nm, and its place is only rough.", "The lowest plasmon is taken as the first energy at which ε₁ rises through zero with an ε₂ under 2, or under 5 if that zero is sharp. The strongest peak of energy loss can lie far higher. Over 8 eV ε₁ often grazes zero, so the plasmon can be many eV wide, and another zero could have counted. Its energy hasn't been tested against measurement."], "values": {"unscreened_plasma_energy_of_free_electrons_eV": 1.88, "least_unscreened_plasma_energy_over_polarisations_eV": 1.49, "polarisation_of_plasmon_and_onset": "along b", "lowest_plasmon_eV": 11.35, "interband_onset_eV": null, "reflectance_percent": {"450 nm": 38, "550 nm": 45, "633 nm": 52, "650 nm": 53}, "permittivity_at_633_nm": {"ε1": -2.5, "ε2": 15}, "dip_in_reflectance": {"wavelength_nm": 450, "reflectance_percent": 38}, "interband_ε2": {"0.5 eV": 41, "0.75 eV": 22, "1 eV": 20, "1.25 eV": 21, "1.5 eV": 23, "2 eV": 15, "3 eV": 10, "5 eV": 4.9}, "plasmonic_quality_−ε1/ε2_at_633_nm": 0.16, "colour_CIELAB": {"L*": 74, "a*": 4, "b*": 8, "C*": 9}, "sunlight_absorbed_by_an_opaque_piece_percent": 49, "daylight_through_a_10_nm_film_percent": 37, "width_of_hyperbolic_range_eV": 0.0, "absorption_of_a_small_sphere_in_water_um2_per_um3": {"400 to 700 nm": 22, "700 to 1350 nm": 5.9}, "mean_interband_ε2_from_800_to_2500_nm": 23}, "structure": {"cell": {"a": 7.414, "b": 4.489, "c": 11.173}, "sites": [["Ba", "4c", 0.1571, 0.25, 0.1288], ["Pd", "4c", 0.097, 0.25, 0.4435], ["Pd", "4c", 0.1465, 0.25, 0.8056], ["Si", "4c", 0.45, 0.25, 0.8666]], "relaxed_in": "r²SCAN", "starting_structure": "a calculated one from the Open Quantum Materials Database"}, "ground_state": {"method": "r²SCAN", "program": "dft", "energy_above_hull_meV_per_atom": 4, "magnetic_order": "none"}, "notes_on_the_results": {"notes": ["The free electrons' plasma energy is 1.88 eV (1.5 along a, 2.5 along b and 1.5 along c). The plasmon is given for light polarised along b, where the crystal conducts best. That polarisation's ε₁ first rises through zero at 1.35 eV, but with an ε₂ of 15 that is too damped to count as a plasmon. The lowest zero that is sharp, or has little loss, is the plasmon at 11.35 eV.", "For light polarised along b, the ε₂ of the transitions between bands is already over 1 at 0.3 eV, the lowest energy that is looked at, so no onset is given. A clear window, in which it stays under 1 just above the plasmon, is looked for only where the plasmon lies under 5 eV.", "At 633 nm, by axis, ε is −2.7 + 22i along a, −1.6 + 9.0i along b and −3.1 + 15i along c. Depending on the polarisation, it reflects 57% along a, 45% along b and 54% along c, a contrast of 13 points by the unrounded values.", "The absorption of a small sphere of it in water has no strong, clear peak between 0.5 and 5 eV, but rises to 75 μm² per μm³ by 5 eV. The sphere's plasmon needs ε₁ near −3.5 and a small ε₂.", "From 2.13 eV to 3.69 eV, ε₁ is negative for one polarisation and positive for another, and that is the widest of several such stretches. But to count as hyperbolic it has to be larger in size than ε₂ in both, and no such range is 0.05 eV wide. Within that stretch it comes nearest at 2.28 eV, where ε is −1.8 + 12i along a, 1.6 + 8.4i along b and −3.1 + 9.9i along c."]}, "run_times": {"this_property": ["r²SCAN single point with independent-particle optics (16 atoms, 168 k-points, 84-point k-mesh for the optics, 265 bands, k·p interpolation between the k-points): 69 s on 16 vCPUs (AMD EPYC)."]}}